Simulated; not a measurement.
{"material": "amorphous Al₀.₉Nb₀.₁O₁.₆ on GaN", "family": "amorphous insulators on GaN and silicon carbide", "design": {"channel": "GaN", "host": "Al", "guest": "Nb", "share": 0.1, "nitrogen": 0}, "what": "one periodic stack of amorphous Al₀.₉Nb₀.₁O₁.₆ and GaN(0001), with two interfaces", "formula": "Al43Ga120Nb5H18N120O86", "method": "Quenched from the melt with the learned potential PET-MAD, and partly relaxed in r²SCAN with the channel's inner planes held. The barriers use this stack's line-up, HSE06 edges for the channel, and dielectric-dependent PBE0 edges for the vibrating glass. The channel is two mirrored halves, whose backs are capped with hydrogen and face each other across a gap.", "check_against_measurements": {"summary": "Barriers for holes were compared with 18 photoemission values from three groups, mostly of simple oxides on GaN. A change of insulator within one group's values was 0.63 eV off, against 1.03 eV for predicting no change, but among the metal oxides alone it was hardly better than predicting no change. Barriers for electrons failed the same check (1.6 eV off, no better than no change), and oxynitrides, the interface's own dipole and the other properties are unchecked.", "properties": {"barrier for holes": {"bar": "missed, with an error in a change of 0.63 eV, where 0.5 was allowed and predicting no change gives 1.03", "least_change_taken_as_resolved": "0.65 eV"}}, "failed": {"barrier for electrons": "an error in a change of 1.63 eV, against a bar of 0.50 and 1.60 for predicting no change"}}, "known_limit": "Against 12 measured cases on GaN and SiC, ten of this method's conduction edges were within about 0.8 eV, as often high as low. MgO's was about 3 eV too low, and that of an oxide of Al and Ti 1.5 eV too high. So a change in the barrier for electrons between insulators was no better than predicting none.", "caveats": ["By our own rule, a cell is partly crystallised if its cations' strongest Bragg peak is over half a perfect crystal's. Glassy ones have 0.15 to 0.4 of it, and some lie between.", "The hybrid's gaps of these glasses can miss those of real films by about 2 eV either way. Silica's is 9.9 eV against a measured 8.9 (Afanas'ev and Stesmans, 2000), and MgO's barriers on GaN are 2.3 eV for holes and 0.1 for electrons, against a measured 1.2 and 2.8 (Supardan and colleagues, 2019)."], "against_photoemission": "This very pair wasn't compared. In the check's Al₂O₃ on GaN, the insulator's conduction edge over the channel's valence edge is 0.13 eV above the median of 3 series of measurements (whose values span 0.8 eV), and the barrier for holes is within 0.1 eV of the median of 2 series of measurements (whose values span 0.8 eV). This design may miss by another amount.", "quench_ps": 13.8, "partly_crystallised": false, "strongest_bragg_peak_of_the_cations": 0.214, "barriers_ev": {"electrons": 2.504, "holes": 1.265}, "r2scan_gap_at_one_k_point_ev": 2.177, "largest_force_left_ev_angstrom": 0.048, "structure_from_learned_potential": {"lattice_angstrom": [[9.567, 5.524, 0.0], [-9.567, 5.524, 0.0], [0.0, 0.0, 45.859]], "sites_fractional": [["Ga", 0.003, 0.4991, 0.6109], ["Ga", 0.1639, 0.8273, 0.6125], ["Ga", 0.0046, 0.0028, 0.6106], ["Ga", 0.1673, 0.3333, 0.6099], ["Ga", 0.3351, 0.6693, 0.6125], ["Ga", 0.3318, 0.166, 0.6083], ["Ga", 0.5003, 0.4912, 0.6117], ["Ga", 0.6649, 0.8296, 0.6096], ["Ga", 0.5096, 0.0017, 0.6119], ["Ga", 0.6633, 0.3285, 0.6128], ["Ga", 0.8323, 0.6671, 0.612], ["Ga", 0.836, 0.1729, 0.6141], ["N", 0.1693, 0.667, 0.5972], ["N", 0.3349, 0.9954, 0.5999], ["N", 0.1652, 0.1668, 0.5954], ["N", 0.337, 0.5022, 0.5991], ["N", 0.4994, 0.8322, 0.5968], ["N", 0.5018, 0.3296, 0.596], ["N", 0.6664, 0.6624, 0.597], ["N", 0.8342, 0.0022, 0.5999], ["N", 0.671, 0.1681, 0.5973], ["N", 0.8324, 0.499, 0.5999], ["N", 0.9999, 0.8321, 0.5978], ["N", 0.9999, 0.3319, 0.5968], ["Ga", 0.1674, 0.6669, 0.5551], ["Ga", 0.3337, 0.9985, 0.5558], ["Ga", 0.1661, 0.1668, 0.5539], ["Ga", 0.3343, 0.5009, 0.5556], ["Ga", 0.4993, 0.833, 0.5548], ["Ga", 0.5011, 0.3335, 0.5544], ["Ga", 0.6667, 0.6657, 0.5549], ["Ga", 0.8337, 0.0015, 0.5559], ["Ga", 0.6677, 0.1671, 0.5553], ["Ga", 0.8328, 0.4995, 0.556], ["Ga", 1.0, 0.8329, 0.5552], ["Ga", 0.9992, 0.3325, 0.5549], ["N", 0.0, 0.5, 0.5412], ["N", 0.1667, 0.8333, 0.5412], ["N", 0.0, 0.0, 0.5412], ["N", 0.1667, 0.3333, 0.5412], ["N", 0.3333, 0.6667, 0.5412], ["N", 0.3333, 0.1667, 0.5412], ["N", 0.5, 0.5, 0.5412], ["N", 0.6667, 0.8333, 0.5412], ["N", 0.5, 0.0, 0.5412], ["N", 0.6667, 0.3333, 0.5412], ["N", 0.8333, 0.6667, 0.5412], ["N", 0.8333, 0.1667, 0.5412], ["Ga", 0.0, 0.5, 0.4986], ["Ga", 0.1667, 0.8333, 0.4986], ["Ga", 0.0, 0.0, 0.4986], ["Ga", 0.1667, 0.3333, 0.4986], ["Ga", 0.3333, 0.6667, 0.4986], ["Ga", 0.3333, 0.1667, 0.4986], ["Ga", 0.5, 0.5, 0.4986], ["Ga", 0.6667, 0.8333, 0.4986], ["Ga", 0.5, 0.0, 0.4986], ["Ga", 0.6667, 0.3333, 0.4986], ["Ga", 0.8333, 0.6667, 0.4986], ["Ga", 0.8333, 0.1667, 0.4986], ["N", 0.1667, 0.6667, 0.4846], ["N", 0.3333, 1.0, 0.4846], ["N", 0.1667, 0.1667, 0.4846], ["N", 0.3333, 0.5, 0.4846], ["N", 0.5, 0.8333, 0.4846], ["N", 0.5, 0.3333, 0.4846], ["N", 0.6667, 0.6667, 0.4846], ["N", 0.8333, 1.0, 0.4846], ["N", 0.6667, 0.1667, 0.4846], ["N", 0.8333, 0.5, 0.4846], ["N", 0.0, 0.8333, 0.4846], ["N", 1.0, 0.3333, 0.4846], ["Ga", 0.1667, 0.6667, 0.4419], ["Ga", 0.3333, 1.0, 0.4419], ["Ga", 0.1667, 0.1667, 0.4419], ["Ga", 0.3333, 0.5, 0.4419], ["Ga", 0.5, 0.8333, 0.4419], ["Ga", 0.5, 0.3333, 0.4419], ["Ga", 0.6667, 0.6667, 0.4419], ["Ga", 0.8333, 1.0, 0.4419], ["Ga", 0.6667, 0.1667, 0.4419], ["Ga", 0.8333, 0.5, 0.4419], ["Ga", 0.0, 0.8333, 0.4419], ["Ga", 1.0, 0.3333, 0.4419], ["N", 0.0, 0.5, 0.428], ["N", 0.1667, 0.8333, 0.428], ["N", 0.0, 0.0, 0.428], ["N", 0.1667, 0.3333, 0.428], ["N", 0.3333, 0.6667, 0.428], ["N", 0.3333, 0.1667, 0.428], ["N", 0.5, 0.5, 0.428], ["N", 0.6667, 0.8333, 0.428], ["N", 0.5, 0.0, 0.428], ["N", 0.6667, 0.3333, 0.428], ["N", 0.8333, 0.6667, 0.428], ["N", 0.8333, 0.1667, 0.428], ["Ga", 0.0, 0.5, 0.3853], ["Ga", 0.1667, 0.8333, 0.3853], ["Ga", 0.0, 0.0, 0.3853], ["Ga", 0.1667, 0.3333, 0.3853], ["Ga", 0.3333, 0.6667, 0.3853], ["Ga", 0.3333, 0.1667, 0.3853], ["Ga", 0.5, 0.5, 0.3853], ["Ga", 0.6667, 0.8333, 0.3853], ["Ga", 0.5, 0.0, 0.3853], ["Ga", 0.6667, 0.3333, 0.3853], ["Ga", 0.8333, 0.6667, 0.3853], ["Ga", 0.8333, 0.1667, 0.3853], ["N", 0.1667, 0.6667, 0.3713], ["N", 0.3333, 1.0, 0.3713], ["N", 0.1667, 0.1667, 0.3713], ["N", 0.3333, 0.5, 0.3713], ["N", 0.5, 0.8333, 0.3713], ["N", 0.5, 0.3333, 0.3713], ["N", 0.6667, 0.6667, 0.3713], ["N", 0.8333, 1.0, 0.3713], ["N", 0.6667, 0.1667, 0.3713], ["N", 0.8333, 0.5, 0.3713], ["N", 0.0, 0.8333, 0.3713], ["N", 1.0, 0.3333, 0.3713], ["H", 0.3333, 1.0, 0.3491], ["H", 0.1667, 0.1667, 0.3491], ["H", 0.3333, 0.5, 0.3491], ["H", 0.5, 0.8333, 0.3491], ["H", 0.6667, 0.6667, 0.3491], ["H", 0.6667, 0.1667, 0.3491], ["H", 0.8333, 0.5, 0.3491], ["H", 0.0, 0.8333, 0.3491], ["H", 1.0, 0.3333, 0.3491], ["Ga", 0.992, 0.4956, 0.0006], ["Ga", 0.1672, 0.8323, 0.9989], ["Ga", 0.0018, 0.0006, 0.999], ["Ga", 0.1703, 0.3405, 0.0005], ["Ga", 0.3322, 0.6663, 0.0019], ["Ga", 0.334, 0.166, 0.9992], ["Ga", 0.4999, 0.504, 0.0009], ["Ga", 0.666, 0.835, 0.0047], ["Ga", 0.5, 0.9982, 0.0018], ["Ga", 0.6674, 0.3318, 0.9993], ["Ga", 0.8277, 0.6613, 0.9992], ["Ga", 0.8387, 0.1644, 0.0021], ["N", 0.1618, 0.6646, 0.0133], ["N", 0.3315, 0.9993, 0.0145], ["N", 0.1686, 0.1695, 0.0124], ["N", 0.334, 0.5022, 0.0156], ["N", 0.4971, 0.8327, 0.0158], ["N", 0.4996, 0.3335, 0.0128], ["N", 0.6673, 0.668, 0.015], ["N", 0.8388, 0.9988, 0.016], ["N", 0.6691, 0.1654, 0.0136], ["N", 0.8283, 0.4975, 0.0148], ["N", 0.9989, 0.8304, 0.0122], ["N", 0.0023, 0.335, 0.0153], ["Ga", 0.1655, 0.6665, 0.0563], ["Ga", 0.3325, 0.9998, 0.0567], ["Ga", 0.1669, 0.1671, 0.0559], ["Ga", 0.3333, 0.5001, 0.0573], ["Ga", 0.4992, 0.8333, 0.0578], ["Ga", 0.5, 0.3332, 0.056], ["Ga", 0.6672, 0.6662, 0.0572], ["Ga", 0.8352, 0.0005, 0.0577], ["Ga", 0.6673, 0.167, 0.0565], ["Ga", 0.8326, 0.4997, 0.0568], ["Ga", 0.9997, 0.8327, 0.0557], ["Ga", 0.0009, 0.3341, 0.0571], ["N", 0.0, 0.5, 0.0706], ["N", 0.1667, 0.8333, 0.0706], ["N", 0.0, 0.0, 0.0706], ["N", 0.1667, 0.3333, 0.0706], ["N", 0.3333, 0.6667, 0.0706], ["N", 0.3333, 0.1667, 0.0706], ["N", 0.5, 0.5, 0.0706], ["N", 0.6667, 0.8333, 0.0706], ["N", 0.5, 0.0, 0.0706], ["N", 0.6667, 0.3333, 0.0706], ["N", 0.8333, 0.6667, 0.0706], ["N", 0.8333, 0.1667, 0.0706], ["Ga", 0.0, 0.5, 0.1133], ["Ga", 0.1667, 0.8333, 0.1133], ["Ga", 0.0, 0.0, 0.1133], ["Ga", 0.1667, 0.3333, 0.1133], ["Ga", 0.3333, 0.6667, 0.1133], ["Ga", 0.3333, 0.1667, 0.1133], ["Ga", 0.5, 0.5, 0.1133], ["Ga", 0.6667, 0.8333, 0.1133], ["Ga", 0.5, 0.0, 0.1133], ["Ga", 0.6667, 0.3333, 0.1133], ["Ga", 0.8333, 0.6667, 0.1133], ["Ga", 0.8333, 0.1667, 0.1133], ["N", 0.1667, 0.6667, 0.1272], ["N", 0.3333, 1.0, 0.1272], ["N", 0.1667, 0.1667, 0.1272], ["N", 0.3333, 0.5, 0.1272], ["N", 0.5, 0.8333, 0.1272], ["N", 0.5, 0.3333, 0.1272], ["N", 0.6667, 0.6667, 0.1272], ["N", 0.8333, 1.0, 0.1272], ["N", 0.6667, 0.1667, 0.1272], ["N", 0.8333, 0.5, 0.1272], ["N", 0.0, 0.8333, 0.1272], ["N", 1.0, 0.3333, 0.1272], ["Ga", 0.1667, 0.6667, 0.1699], ["Ga", 0.3333, 1.0, 0.1699], ["Ga", 0.1667, 0.1667, 0.1699], ["Ga", 0.3333, 0.5, 0.1699], ["Ga", 0.5, 0.8333, 0.1699], ["Ga", 0.5, 0.3333, 0.1699], ["Ga", 0.6667, 0.6667, 0.1699], ["Ga", 0.8333, 1.0, 0.1699], ["Ga", 0.6667, 0.1667, 0.1699], ["Ga", 0.8333, 0.5, 0.1699], ["Ga", 0.0, 0.8333, 0.1699], ["Ga", 1.0, 0.3333, 0.1699], ["N", 0.0, 0.5, 0.1839], ["N", 0.1667, 0.8333, 0.1839], ["N", 0.0, 0.0, 0.1839], ["N", 0.1667, 0.3333, 0.1839], ["N", 0.3333, 0.6667, 0.1839], ["N", 0.3333, 0.1667, 0.1839], ["N", 0.5, 0.5, 0.1839], ["N", 0.6667, 0.8333, 0.1839], ["N", 0.5, 0.0, 0.1839], ["N", 0.6667, 0.3333, 0.1839], ["N", 0.8333, 0.6667, 0.1839], ["N", 0.8333, 0.1667, 0.1839], ["Ga", 0.0, 0.5, 0.2265], ["Ga", 0.1667, 0.8333, 0.2265], ["Ga", 0.0, 0.0, 0.2265], ["Ga", 0.1667, 0.3333, 0.2265], ["Ga", 0.3333, 0.6667, 0.2265], ["Ga", 0.3333, 0.1667, 0.2265], ["Ga", 0.5, 0.5, 0.2265], ["Ga", 0.6667, 0.8333, 0.2265], ["Ga", 0.5, 0.0, 0.2265], ["Ga", 0.6667, 0.3333, 0.2265], ["Ga", 0.8333, 0.6667, 0.2265], ["Ga", 0.8333, 0.1667, 0.2265], ["N", 0.1667, 0.6667, 0.2405], ["N", 0.3333, 1.0, 0.2405], ["N", 0.1667, 0.1667, 0.2405], ["N", 0.3333, 0.5, 0.2405], ["N", 0.5, 0.8333, 0.2405], ["N", 0.5, 0.3333, 0.2405], ["N", 0.6667, 0.6667, 0.2405], ["N", 0.8333, 1.0, 0.2405], ["N", 0.6667, 0.1667, 0.2405], ["N", 0.8333, 0.5, 0.2405], ["N", 0.0, 0.8333, 0.2405], ["N", 1.0, 0.3333, 0.2405], ["H", 0.3333, 1.0, 0.2627], ["H", 0.1667, 0.1667, 0.2627], ["H", 0.3333, 0.5, 0.2627], ["H", 0.5, 0.8333, 0.2627], ["H", 0.6667, 0.6667, 0.2627], ["H", 0.6667, 0.1667, 0.2627], ["H", 0.8333, 0.5, 0.2627], ["H", 0.0, 0.8333, 0.2627], ["H", 1.0, 0.3333, 0.2627], ["O", 0.9907, 0.2946, 0.9131], ["Al", 0.779, 0.2017, 0.8395], ["Nb", 0.4605, 0.2656, 0.6786], ["O", 0.3393, 0.604, 0.856], ["O", 0.5131, 0.0213, 0.7453], ["O", 0.0149, 0.993, 0.9578], ["O", 0.6389, 0.4879, 0.9181], ["O", 0.0331, 0.8314, 0.818], ["O", 0.0013, 0.3949, 0.7511], ["O", 0.2937, 0.8102, 0.83], ["O", 0.1793, 0.3959, 0.9613], ["O", 0.6256, 0.2762, 0.6516], ["Al", 0.1618, 0.177, 0.6687], ["O", 0.023, 0.1673, 0.6925], ["Al", 0.6467, 0.6437, 0.6651], ["O", 0.3846, 0.2622, 0.8894], ["O", 0.4354, 0.4705, 0.7506], ["Al", 0.0827, 0.975, 0.7794], ["O", 0.4064, 0.8319, 0.9096], ["Al", 0.5361, 0.4305, 0.8867], ["Al", 0.9533, 0.9176, 0.8337], ["O", 0.5743, 0.9984, 0.6499], ["O", 0.2936, 0.3063, 0.8254], ["Al", 0.8201, 0.4588, 0.8734], ["O", 0.0446, 0.2834, 0.798], ["Al", 0.9999, 0.3345, 0.9492], ["O", 0.5673, 0.8445, 0.8719], ["Al", 0.6762, 0.3523, 0.7895], ["Al", 0.6694, 0.1612, 0.6717], ["Al", 0.4053, 0.0911, 0.7618], ["O", 0.6362, 0.3535, 0.873], ["Al", 0.9566, 0.6471, 0.8191], ["Al", 0.6336, 0.6243, 0.9363], ["O", 0.5617, 0.3692, 0.8149], ["O", 0.5121, 0.1081, 0.9088], ["Al", 0.1105, 0.55, 0.7301], ["Nb", 0.4218, 0.6007, 0.7715], ["O", 0.7715, 0.7943, 0.8365], ["O", 0.5179, 0.279, 0.7618], ["O", 0.0907, 0.5885, 0.8629], ["O", 0.5893, 0.6671, 0.6977], ["Al", 0.8695, 0.6193, 0.7569], ["O", 0.3156, 0.1958, 0.6464], ["O", 0.2939, 0.2198, 0.6971], ["O", 0.0072, 0.6325, 0.7324], ["O", 0.8174, 0.067, 0.8411], ["O", 0.7717, 0.4114, 0.7542], ["O", 0.5602, 0.7625, 0.7551], ["Al", 0.7829, 0.4729, 0.9389], ["O", 0.4721, 0.103, 0.6899], ["O", 0.0046, 0.8141, 0.76], ["O", 0.5879, 0.0877, 0.8591], ["Al", 0.3434, 0.8343, 0.9447], ["O", 0.2626, 0.0959, 0.7864], ["O", 0.5841, 0.3991, 0.7041], ["Al", 0.2112, 0.626, 0.8336], ["Al", 0.4151, 0.6884, 0.8896], ["O", 0.3363, 0.6868, 0.9616], ["O", 0.2433, 0.5872, 0.7568], ["Al", 0.1674, 0.9941, 0.9423], ["O", 0.6224, 0.7782, 0.6482], ["O", 0.7175, 0.6194, 0.7432], ["O", 0.0456, 0.5017, 0.6492], ["Al", 0.1075, 0.8234, 0.727], ["O", 0.8038, 0.5746, 0.7948], ["Al", 0.2307, 0.1081, 0.8755], ["O", 0.2296, 0.7765, 0.7033], ["Al", 0.337, 0.5413, 0.9417], ["O", 0.4787, 0.9953, 0.9613], ["O", 0.3409, 0.7124, 0.6535], ["O", 0.776, 0.6076, 0.9613], ["O", 0.1481, 0.3133, 0.6497], ["O", 0.6465, 0.3062, 0.9582], ["O", 0.3341, 0.139, 0.958], ["Al", 0.0244, 0.34, 0.6701], ["O", 0.9369, 0.4451, 0.9623], ["O", 0.7989, 0.1257, 0.7588], ["Nb", 0.8128, 0.9701, 0.9387], ["Al", 0.6679, 0.5659, 0.827], ["Al", 0.5674, 0.9807, 0.895], ["Al", 0.6639, 0.0117, 0.7305], ["Al", 0.5165, 0.8299, 0.6675], ["O", 0.1175, 0.4918, 0.6956], ["O", 0.0445, 0.0034, 0.6503], ["O", 0.0326, 0.0719, 0.7515], ["O", 0.7798, 0.9281, 0.7225], ["O", 0.7503, 0.2679, 0.8079], ["O", 0.873, 0.3374, 0.8635], ["Al", 0.3841, 0.2143, 0.8143], ["Al", 0.3966, 0.9447, 0.7136], ["O", 0.8272, 0.5807, 0.8476], ["O", 0.8465, 0.2214, 0.6544], ["O", 0.4847, 0.6122, 0.9141], ["O", 0.9874, 0.0363, 0.8034], ["O", 0.6773, 0.8868, 0.9662], ["Nb", 0.4627, 0.9658, 0.8263], ["Al", 0.5747, 0.434, 0.7404], ["O", 0.4676, 0.0875, 0.7989], ["O", 0.7682, 0.798, 0.9242], ["O", 0.895, 0.1633, 0.9642], ["O", 0.3604, 0.1032, 0.8487], ["Al", 0.5004, 0.1852, 0.8755], ["Al", 0.3855, 0.497, 0.8336], ["Al", 0.8216, 0.287, 0.7425], ["O", 0.2725, 0.9722, 0.7367], ["O", 0.1137, 0.779, 0.6526], ["Al", 0.673, 0.7449, 0.729], ["O", 0.1146, 0.3335, 0.8568], ["O", 0.7266, 0.0312, 0.9134], ["O", 0.8276, 0.7046, 0.6536], ["Al", 0.9987, 0.8382, 0.6654], ["O", 0.5235, 0.5911, 0.8057], ["O", 0.014, 0.8866, 0.7029], ["Al", 0.1704, 0.6555, 0.6708], ["Al", 0.4973, 0.1525, 0.9448], ["Nb", 0.0725, 0.4286, 0.8836], ["O", 0.5706, 0.8947, 0.8139], ["O", 0.1721, 0.0012, 0.9055], ["Al", 0.1014, 0.2138, 0.8288], ["O", 0.0842, 0.0715, 0.8535], ["O", 0.1935, 0.8519, 0.9571], ["O", 0.7423, 0.186, 0.7093], ["O", 0.8857, 0.4938, 0.9086], ["O", 0.2704, 0.5327, 0.8067], ["Al", 0.1025, 0.4596, 0.785], ["Al", 0.9475, 0.1331, 0.7754], ["Al", 0.6849, 0.8896, 0.8419], ["O", 0.0628, 0.5741, 0.8065], ["O", 0.4862, 0.5426, 0.9628], ["Al", 0.9653, 0.0223, 0.7158], ["O", 0.5361, 0.5262, 0.8564], ["O", 0.5364, 0.4766, 0.6505], ["O", 0.528, 0.8951, 0.7028], ["O", 0.2363, 0.5417, 0.9096]]}, "structure_after_r2scan": {"lattice_angstrom": [[9.567, 5.524, 0.0], [-9.567, 5.524, 0.0], [0.0, 0.0, 45.859]], "sites_fractional": [["Ga", 0.0036, 0.5008, 0.6111], ["Ga", 0.1638, 0.8284, 0.6124], ["Ga", 0.0053, 0.0046, 0.6106], ["Ga", 0.1676, 0.3351, 0.6098], ["Ga", 0.3349, 0.671, 0.6125], ["Ga", 0.3325, 0.1677, 0.6086], ["Ga", 0.501, 0.4934, 0.6117], ["Ga", 0.6651, 0.831, 0.6099], ["Ga", 0.5099, 0.0034, 0.6118], ["Ga", 0.6638, 0.3301, 0.6126], ["Ga", 0.833, 0.6692, 0.6122], ["Ga", 0.836, 0.1749, 0.6142], ["N", 0.1696, 0.6686, 0.5971], ["N", 0.335, 0.9969, 0.5998], ["N", 0.1661, 0.1686, 0.5954], ["N", 0.3376, 0.5042, 0.599], ["N", 0.4999, 0.8338, 0.5968], ["N", 0.5022, 0.3315, 0.5961], ["N", 0.6671, 0.6643, 0.5971], ["N", 0.8345, 0.0037, 0.5999], ["N", 0.6714, 0.1698, 0.5972], ["N", 0.8332, 0.501, 0.5999], ["N", 0.0003, 0.8338, 0.5977], ["N", 0.0001, 0.3334, 0.5968], ["Ga", 0.1674, 0.667, 0.5551], ["Ga", 0.3337, 0.9988, 0.5559], ["Ga", 0.1663, 0.167, 0.554], ["Ga", 0.3344, 0.5013, 0.5557], ["Ga", 0.4993, 0.8332, 0.5549], ["Ga", 0.5011, 0.3337, 0.5546], ["Ga", 0.6668, 0.6659, 0.555], ["Ga", 0.8337, 0.0017, 0.5561], ["Ga", 0.6678, 0.1674, 0.5553], ["Ga", 0.8329, 0.4999, 0.5561], ["Ga", 0.9999, 0.8331, 0.5552], ["Ga", 0.9992, 0.3327, 0.555], ["N", 0.0, 0.5, 0.5412], ["N", 0.1667, 0.8333, 0.5412], ["N", 0.0, 0.0, 0.5412], ["N", 0.1667, 0.3333, 0.5412], ["N", 0.3333, 0.6667, 0.5412], ["N", 0.3333, 0.1667, 0.5412], ["N", 0.5, 0.5, 0.5412], ["N", 0.6667, 0.8333, 0.5412], ["N", 0.5, 0.0, 0.5412], ["N", 0.6667, 0.3333, 0.5412], ["N", 0.8333, 0.6667, 0.5412], ["N", 0.8333, 0.1667, 0.5412], ["Ga", 0.0, 0.5, 0.4986], ["Ga", 0.1667, 0.8333, 0.4986], ["Ga", 0.0, 0.0, 0.4986], ["Ga", 0.1667, 0.3333, 0.4986], ["Ga", 0.3333, 0.6667, 0.4986], ["Ga", 0.3333, 0.1667, 0.4986], ["Ga", 0.5, 0.5, 0.4986], ["Ga", 0.6667, 0.8333, 0.4986], ["Ga", 0.5, 0.0, 0.4986], ["Ga", 0.6667, 0.3333, 0.4986], ["Ga", 0.8333, 0.6667, 0.4986], ["Ga", 0.8333, 0.1667, 0.4986], ["N", 0.1667, 0.6667, 0.4846], ["N", 0.3333, 1.0, 0.4846], ["N", 0.1667, 0.1667, 0.4846], ["N", 0.3333, 0.5, 0.4846], ["N", 0.5, 0.8333, 0.4846], ["N", 0.5, 0.3333, 0.4846], ["N", 0.6667, 0.6667, 0.4846], ["N", 0.8333, 1.0, 0.4846], ["N", 0.6667, 0.1667, 0.4846], ["N", 0.8333, 0.5, 0.4846], ["N", 0.0, 0.8333, 0.4846], ["N", 1.0, 0.3333, 0.4846], ["Ga", 0.1667, 0.6667, 0.4419], ["Ga", 0.3333, 1.0, 0.4419], ["Ga", 0.1667, 0.1667, 0.4419], ["Ga", 0.3333, 0.5, 0.4419], ["Ga", 0.5, 0.8333, 0.4419], ["Ga", 0.5, 0.3333, 0.4419], ["Ga", 0.6667, 0.6667, 0.4419], ["Ga", 0.8333, 1.0, 0.4419], ["Ga", 0.6667, 0.1667, 0.4419], ["Ga", 0.8333, 0.5, 0.4419], ["Ga", 0.0, 0.8333, 0.4419], ["Ga", 1.0, 0.3333, 0.4419], ["N", 0.0, 0.5, 0.428], ["N", 0.1667, 0.8333, 0.428], ["N", 0.0, 0.0, 0.428], ["N", 0.1667, 0.3333, 0.428], ["N", 0.3333, 0.6667, 0.428], ["N", 0.3333, 0.1667, 0.428], ["N", 0.5, 0.5, 0.428], ["N", 0.6667, 0.8333, 0.428], ["N", 0.5, 0.0, 0.428], ["N", 0.6667, 0.3333, 0.428], ["N", 0.8333, 0.6667, 0.428], ["N", 0.8333, 0.1667, 0.428], ["Ga", 0.0, 0.5, 0.3853], ["Ga", 0.1667, 0.8333, 0.3853], ["Ga", 0.0, 0.0, 0.3853], ["Ga", 0.1667, 0.3333, 0.3853], ["Ga", 0.3333, 0.6667, 0.3853], ["Ga", 0.3333, 0.1667, 0.3853], ["Ga", 0.5, 0.5, 0.3853], ["Ga", 0.6667, 0.8333, 0.3853], ["Ga", 0.5, 0.0, 0.3853], ["Ga", 0.6667, 0.3333, 0.3853], ["Ga", 0.8333, 0.6667, 0.3853], ["Ga", 0.8333, 0.1667, 0.3853], ["N", 0.1667, 0.6667, 0.3713], ["N", 0.3333, 1.0, 0.3713], ["N", 0.1667, 0.1667, 0.3713], ["N", 0.3333, 0.5, 0.3713], ["N", 0.5, 0.8333, 0.3713], ["N", 0.5, 0.3333, 0.3713], ["N", 0.6667, 0.6667, 0.3713], ["N", 0.8333, 1.0, 0.3713], ["N", 0.6667, 0.1667, 0.3713], ["N", 0.8333, 0.5, 0.3713], ["N", 0.0, 0.8333, 0.3713], ["N", 1.0, 0.3333, 0.3713], ["H", 0.3333, 1.0, 0.3491], ["H", 0.1667, 0.1667, 0.3491], ["H", 0.3333, 0.5, 0.3491], ["H", 0.5, 0.8333, 0.3491], ["H", 0.6667, 0.6667, 0.3491], ["H", 0.6667, 0.1667, 0.3491], ["H", 0.8333, 0.5, 0.3491], ["H", 0.0, 0.8333, 0.3491], ["H", 1.0, 0.3333, 0.3491], ["Ga", 0.9911, 0.495, 0.0004], ["Ga", 0.1664, 0.832, 0.9987], ["Ga", 0.0002, 1.0, 0.9986], ["Ga", 0.169, 0.3401, 0.0001], ["Ga", 0.3313, 0.666, 0.0017], ["Ga", 0.3325, 0.1651, 0.9988], ["Ga", 0.4987, 0.5039, 0.0006], ["Ga", 0.6653, 0.8348, 0.0043], ["Ga", 0.4988, 0.9974, 0.0015], ["Ga", 0.6662, 0.3312, 0.9991], ["Ga", 0.8261, 0.6604, 0.9991], ["Ga", 0.8375, 0.1636, 0.0017], ["N", 0.161, 0.6644, 0.0132], ["N", 0.3308, 0.999, 0.0143], ["N", 0.1675, 0.1689, 0.0121], ["N", 0.3327, 0.5018, 0.0155], ["N", 0.4964, 0.8325, 0.0156], ["N", 0.4984, 0.3331, 0.0126], ["N", 0.6662, 0.6677, 0.0149], ["N", 0.838, 0.9986, 0.0158], ["N", 0.668, 0.1649, 0.0134], ["N", 0.8272, 0.4968, 0.0147], ["N", 0.998, 0.83, 0.012], ["N", 0.0013, 0.3342, 0.0152], ["Ga", 0.1653, 0.6665, 0.0562], ["Ga", 0.3324, 0.9998, 0.0566], ["Ga", 0.1668, 0.1671, 0.0558], ["Ga", 0.3331, 0.5, 0.0572], ["Ga", 0.4991, 0.8333, 0.0576], ["Ga", 0.4998, 0.3331, 0.0559], ["Ga", 0.667, 0.6663, 0.057], ["Ga", 0.8351, 0.0005, 0.0575], ["Ga", 0.6672, 0.1669, 0.0564], ["Ga", 0.8324, 0.4996, 0.0567], ["Ga", 0.9995, 0.8326, 0.0555], ["Ga", 0.0008, 0.334, 0.0569], ["N", 0.0, 0.5, 0.0706], ["N", 0.1667, 0.8333, 0.0706], ["N", 0.0, 0.0, 0.0706], ["N", 0.1667, 0.3333, 0.0706], ["N", 0.3333, 0.6667, 0.0706], ["N", 0.3333, 0.1667, 0.0706], ["N", 0.5, 0.5, 0.0706], ["N", 0.6667, 0.8333, 0.0706], ["N", 0.5, 0.0, 0.0706], ["N", 0.6667, 0.3333, 0.0706], ["N", 0.8333, 0.6667, 0.0706], ["N", 0.8333, 0.1667, 0.0706], ["Ga", 0.0, 0.5, 0.1133], ["Ga", 0.1667, 0.8333, 0.1133], ["Ga", 0.0, 0.0, 0.1133], ["Ga", 0.1667, 0.3333, 0.1133], ["Ga", 0.3333, 0.6667, 0.1133], ["Ga", 0.3333, 0.1667, 0.1133], ["Ga", 0.5, 0.5, 0.1133], ["Ga", 0.6667, 0.8333, 0.1133], ["Ga", 0.5, 0.0, 0.1133], ["Ga", 0.6667, 0.3333, 0.1133], ["Ga", 0.8333, 0.6667, 0.1133], ["Ga", 0.8333, 0.1667, 0.1133], ["N", 0.1667, 0.6667, 0.1272], ["N", 0.3333, 1.0, 0.1272], ["N", 0.1667, 0.1667, 0.1272], ["N", 0.3333, 0.5, 0.1272], ["N", 0.5, 0.8333, 0.1272], ["N", 0.5, 0.3333, 0.1272], ["N", 0.6667, 0.6667, 0.1272], ["N", 0.8333, 1.0, 0.1272], ["N", 0.6667, 0.1667, 0.1272], ["N", 0.8333, 0.5, 0.1272], ["N", 0.0, 0.8333, 0.1272], ["N", 1.0, 0.3333, 0.1272], ["Ga", 0.1667, 0.6667, 0.1699], ["Ga", 0.3333, 1.0, 0.1699], ["Ga", 0.1667, 0.1667, 0.1699], ["Ga", 0.3333, 0.5, 0.1699], ["Ga", 0.5, 0.8333, 0.1699], ["Ga", 0.5, 0.3333, 0.1699], ["Ga", 0.6667, 0.6667, 0.1699], ["Ga", 0.8333, 1.0, 0.1699], ["Ga", 0.6667, 0.1667, 0.1699], ["Ga", 0.8333, 0.5, 0.1699], ["Ga", 0.0, 0.8333, 0.1699], ["Ga", 1.0, 0.3333, 0.1699], ["N", 0.0, 0.5, 0.1839], ["N", 0.1667, 0.8333, 0.1839], ["N", 0.0, 0.0, 0.1839], ["N", 0.1667, 0.3333, 0.1839], ["N", 0.3333, 0.6667, 0.1839], ["N", 0.3333, 0.1667, 0.1839], ["N", 0.5, 0.5, 0.1839], ["N", 0.6667, 0.8333, 0.1839], ["N", 0.5, 0.0, 0.1839], ["N", 0.6667, 0.3333, 0.1839], ["N", 0.8333, 0.6667, 0.1839], ["N", 0.8333, 0.1667, 0.1839], ["Ga", 0.0, 0.5, 0.2265], ["Ga", 0.1667, 0.8333, 0.2265], ["Ga", 0.0, 0.0, 0.2265], ["Ga", 0.1667, 0.3333, 0.2265], ["Ga", 0.3333, 0.6667, 0.2265], ["Ga", 0.3333, 0.1667, 0.2265], ["Ga", 0.5, 0.5, 0.2265], ["Ga", 0.6667, 0.8333, 0.2265], ["Ga", 0.5, 0.0, 0.2265], ["Ga", 0.6667, 0.3333, 0.2265], ["Ga", 0.8333, 0.6667, 0.2265], ["Ga", 0.8333, 0.1667, 0.2265], ["N", 0.1667, 0.6667, 0.2405], ["N", 0.3333, 1.0, 0.2405], ["N", 0.1667, 0.1667, 0.2405], ["N", 0.3333, 0.5, 0.2405], ["N", 0.5, 0.8333, 0.2405], ["N", 0.5, 0.3333, 0.2405], ["N", 0.6667, 0.6667, 0.2405], ["N", 0.8333, 1.0, 0.2405], ["N", 0.6667, 0.1667, 0.2405], ["N", 0.8333, 0.5, 0.2405], ["N", 0.0, 0.8333, 0.2405], ["N", 1.0, 0.3333, 0.2405], ["H", 0.3333, 1.0, 0.2627], ["H", 0.1667, 0.1667, 0.2627], ["H", 0.3333, 0.5, 0.2627], ["H", 0.5, 0.8333, 0.2627], ["H", 0.6667, 0.6667, 0.2627], ["H", 0.6667, 0.1667, 0.2627], ["H", 0.8333, 0.5, 0.2627], ["H", 0.0, 0.8333, 0.2627], ["H", 1.0, 0.3333, 0.2627], ["O", 0.9845, 0.2935, 0.9127], ["Al", 0.7749, 0.1999, 0.839], ["Nb", 0.4652, 0.2759, 0.6789], ["O", 0.3316, 0.5998, 0.8564], ["O", 0.5132, 0.0241, 0.7449], ["O", 0.0125, 0.9909, 0.9574], ["O", 0.6333, 0.4861, 0.9181], ["O", 0.0328, 0.8124, 0.824], ["O", 0.9964, 0.3909, 0.7518], ["O", 0.2914, 0.8036, 0.8289], ["O", 0.1762, 0.3934, 0.9607], ["O", 0.6273, 0.2813, 0.6515], ["Al", 0.1656, 0.1831, 0.6685], ["O", 0.024, 0.1722, 0.6916], ["Al", 0.6479, 0.6477, 0.6657], ["O", 0.374, 0.2554, 0.8894], ["O", 0.4529, 0.4758, 0.7509], ["Al", 0.0932, 0.9977, 0.7749], ["O", 0.4031, 0.83, 0.9091], ["Al", 0.526, 0.4234, 0.8872], ["Al", 0.9538, 0.9068, 0.8322], ["O", 0.574, 0.0024, 0.6497], ["O", 0.2906, 0.3053, 0.827], ["Al", 0.8059, 0.4489, 0.8747], ["O", 0.0419, 0.2754, 0.7985], ["Al", 0.9962, 0.3327, 0.9488], ["O", 0.564, 0.842, 0.871], ["Al", 0.6823, 0.3633, 0.7907], ["Al", 0.6686, 0.1652, 0.672], ["Al", 0.4101, 0.0973, 0.7619], ["O", 0.6245, 0.3449, 0.8741], ["Al", 0.9564, 0.6324, 0.8235], ["Al", 0.6286, 0.6238, 0.936], ["O", 0.5607, 0.3708, 0.8156], ["O", 0.5051, 0.1017, 0.9088], ["Al", 0.1082, 0.5448, 0.7313], ["Nb", 0.4261, 0.5981, 0.7716], ["O", 0.7678, 0.7894, 0.8355], ["O", 0.5257, 0.2822, 0.7623], ["O", 0.0787, 0.5863, 0.861], ["O", 0.5936, 0.6697, 0.6985], ["Al", 0.8817, 0.6319, 0.7591], ["O", 0.3175, 0.1979, 0.6466], ["O", 0.2991, 0.2346, 0.6969], ["O", 0.0182, 0.6403, 0.7348], ["O", 0.814, 0.0659, 0.8397], ["O", 0.7713, 0.418, 0.7533], ["O", 0.5629, 0.7628, 0.7554], ["Al", 0.7764, 0.4711, 0.939], ["O", 0.4751, 0.1113, 0.6898], ["O", 0.0139, 0.8271, 0.7605], ["O", 0.5834, 0.0846, 0.859], ["Al", 0.3408, 0.833, 0.9442], ["O", 0.2673, 0.1097, 0.7855], ["O", 0.5944, 0.407, 0.7039], ["Al", 0.2075, 0.6205, 0.833], ["Al", 0.4117, 0.6873, 0.8892], ["O", 0.3332, 0.6862, 0.9614], ["O", 0.2444, 0.576, 0.7563], ["Al", 0.1643, 0.9912, 0.9417], ["O", 0.6212, 0.7806, 0.6485], ["O", 0.732, 0.6302, 0.7436], ["O", 0.0482, 0.505, 0.6492], ["Al", 0.1132, 0.8294, 0.7273], ["O", 0.8095, 0.5716, 0.796], ["Al", 0.223, 0.1003, 0.8748], ["O", 0.2322, 0.7885, 0.7023], ["Al", 0.3322, 0.5407, 0.9415], ["O", 0.4762, 0.9931, 0.9611], ["O", 0.3406, 0.7162, 0.6532], ["O", 0.7719, 0.6063, 0.9612], ["O", 0.1495, 0.3177, 0.6495], ["O", 0.6428, 0.304, 0.9581], ["O", 0.3309, 0.1366, 0.9576], ["Al", 0.0251, 0.3428, 0.6704], ["O", 0.9353, 0.4441, 0.9623], ["O", 0.794, 0.1235, 0.7591], ["Nb", 0.811, 0.9678, 0.938], ["Al", 0.6662, 0.5705, 0.8288], ["Al", 0.5646, 0.978, 0.8944], ["Al", 0.6628, 0.0127, 0.7305], ["Al", 0.5157, 0.8346, 0.6673], ["O", 0.1159, 0.4961, 0.696], ["O", 0.0462, 0.0071, 0.6503], ["O", 0.0353, 0.087, 0.7499], ["O", 0.7807, 0.9313, 0.7222], ["O", 0.7486, 0.2682, 0.8076], ["O", 0.8634, 0.3327, 0.864], ["Al", 0.3842, 0.2178, 0.8148], ["Al", 0.3983, 0.9525, 0.7132], ["O", 0.8139, 0.5694, 0.849], ["O", 0.8466, 0.2249, 0.6543], ["O", 0.4784, 0.6108, 0.9141], ["O", 0.9813, 0.0207, 0.8012], ["O", 0.6764, 0.8831, 0.9658], ["Nb", 0.4587, 0.9604, 0.8261], ["Al", 0.5969, 0.4395, 0.7409], ["O", 0.4606, 0.0793, 0.7987], ["O", 0.7642, 0.7957, 0.9234], ["O", 0.8913, 0.1614, 0.9637], ["O", 0.3542, 0.0988, 0.8484], ["Al", 0.4906, 0.1771, 0.8757], ["Al", 0.3834, 0.4963, 0.8341], ["Al", 0.8162, 0.2863, 0.7434], ["O", 0.2752, 0.9826, 0.7365], ["O", 0.1119, 0.7804, 0.6522], ["Al", 0.6775, 0.7476, 0.7297], ["O", 0.1066, 0.3337, 0.8573], ["O", 0.7227, 0.0276, 0.9131], ["O", 0.8285, 0.7097, 0.6535], ["Al", 0.0001, 0.8423, 0.6657], ["O", 0.5235, 0.5912, 0.8067], ["O", 0.0162, 0.8921, 0.703], ["Al", 0.1707, 0.6595, 0.6712], ["Al", 0.494, 0.1498, 0.9446], ["Nb", 0.0651, 0.4308, 0.8838], ["O", 0.5681, 0.8912, 0.8132], ["O", 0.1673, 0.9939, 0.9049], ["Al", 0.0993, 0.2144, 0.8302], ["O", 0.0772, 0.0669, 0.8526], ["O", 0.1915, 0.8506, 0.9568], ["O", 0.7424, 0.1888, 0.7095], ["O", 0.88, 0.4894, 0.9089], ["O", 0.27, 0.5272, 0.8066], ["Al", 0.1033, 0.4524, 0.7852], ["Al", 0.9394, 0.127, 0.7762], ["Al", 0.6835, 0.8876, 0.8409], ["O", 0.0599, 0.5636, 0.8062], ["O", 0.4827, 0.5425, 0.9626], ["Al", 0.9645, 0.0275, 0.715], ["O", 0.5303, 0.5244, 0.8577], ["O", 0.5367, 0.4812, 0.6507], ["O", 0.5286, 0.9, 0.7024], ["O", 0.2293, 0.5424, 0.9096]]}, "definitions": "The barrier for holes is the channel's valence edge less the insulator's, and that for electrons is the insulator's conduction edge less the channel's. By our own rule, the glass's valence edge passes over one filled level for every 20 anions, which in oxides usually puts it 0.2 to 0.7 eV under the highest, and with nitrogen can put it further. Its conduction edge passes over up to as many empty levels that are spread over fewer than ten atoms.", "run_times": ["r²SCAN and HSE06 on the channel's crystal (4 atoms): 11 s on 16 vCPUs (Intel Xeon).", "melt, quench and vibrations of the glass with PET-MAD, 6 runs (120 atoms): 2,654 to 5,078 s each on 4 vCPUs (AMD EPYC).", "r²SCAN relaxation of the glass in the DFT code, 6 runs (120 atoms): 116 to 517 s each on 16 vCPUs (AMD EPYC, Intel Xeon).", "levels of the glass in the DFT code, once with HSE06 and twice with dielectric-dependent PBE0, 6 runs (120 atoms): 138 to 268 s each on 16 vCPUs (AMD EPYC).", "melt and quench of the insulator on the channel with PET-MAD, 10 runs (302 atoms): 1,630 to 3,047 s each on 16 vCPUs (AMD EPYC).", "r²SCAN relaxation of the stack in the DFT code, 10 runs (392 atoms): 337 to 1,024 s each on 16 vCPUs (AMD EPYC, Intel Xeon)."]}